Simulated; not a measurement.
{"formula": "Co2RuTa4Se12", "space_group": "C2/m", "property": "electric field gradients and quadrupole couplings", "method": {"name": "r²SCAN+rVV10", "program": "dft", "known_error": "In our tests on 74 crystals, none a known magnet or with a U, 83 quadrupole couplings lay typically 10% from the measured ones, but small ones can be far off, and in four salts with nearly degenerate d orbitals Fe's Mössbauer splittings were mostly 1.6 to 3 times too large."}, "notes": ["The gradients are for atoms at rest. Vzz is the tensor's principal value of largest size. A coupling is the size of eQVzz/h, for the isotope's tabulated quadrupole moment Q (Stone, IAEA, INDC(NDS)-0833, 2021). A site's number counts its element's sites in the structure's order.", "Spin–orbit coupling is left out, which can move the gradients at and beside Ta. In our tests it moved some heavy elements' by next to nothing, and Bi's in Bi₂Se₃ by over half.", "The gradients are those of the magnetic state, whose order, uneven filling of the orbitals or slight distortion can give a site a gradient or an asymmetry that the structure's symmetry forbids. Where it makes a site's atoms differ, the largest is given. An NQR line leaves out the hyperfine field of that order, which would split it.", "The remaining notes are on the crystal's structure and ground state.", "The magnetic orders were compared without spin–orbit coupling, which is strong on Ru, and can change which is lowest.", "r²SCAN+rVV10 can give a metal moments that are too large, or that the real one lacks, and can choose the wrong order."], "caution": "Some of these results are doubtful; see the notes after them.", "structure": {"cell": {"a": 13.265, "b": 3.375, "c": 19.212, "beta": 110.72}, "sites": [["Co", "4i", 0.2308, 0, 0.2831], ["Ru", "2a", 0, 0, 0], ["Ta", "4i", 0.255, 0, 0.5947], ["Ta", "4i", 0.3783, 0, 0.8539], ["Se", "4i", 0.0374, 0, 0.8845], ["Se", "4i", 0.1308, 0, 0.4486], ["Se", "4i", 0.194, 0, 0.0722], ["Se", "4i", 0.1869, 0, 0.7638], ["Se", "4i", 0.3811, 0, 0.3955], ["Se", "4i", 0.3998, 0, 0.7222]], "relaxed_in": "r²SCAN+rVV10", "starting_structure": "a calculated one from the Open Quantum Materials Database"}, "values": {"sites": {"Co": {"Vzz_1e21_V_per_m2": -4.76, "asymmetry": 0.59, "Vzz_axis": "at 73° to its shortest bond (to Se)", "isotope": "59Co", "quadrupole_coupling_size_MHz": 48.3, "highest_NQR_line_MHz": 9.99}, "Ru": {"Vzz_1e21_V_per_m2": 11.7, "asymmetry": 0.1, "isotope": "101Ru", "quadrupole_coupling_size_MHz": 130, "highest_NQR_line_MHz": 38.9}, "Ta1": {"Vzz_1e21_V_per_m2": -11.8, "asymmetry": 0.81, "isotope": "181Ta", "quadrupole_coupling_size_MHz": 903, "highest_NQR_line_MHz": 180}, "Ta2": {"Vzz_1e21_V_per_m2": -19.6, "asymmetry": 0.32, "isotope": "181Ta", "quadrupole_coupling_size_MHz": 1501, "highest_NQR_line_MHz": 318}, "Se1": {"Vzz_1e21_V_per_m2": -6.24, "asymmetry": 0.05}, "Se2": {"Vzz_1e21_V_per_m2": -5.94, "asymmetry": 0.71}, "Se3": {"Vzz_1e21_V_per_m2": -8.35, "asymmetry": 0.26}, "Se4": {"Vzz_1e21_V_per_m2": -17.3, "asymmetry": 0.3}, "Se5": {"Vzz_1e21_V_per_m2": 14.3, "asymmetry": 0.43}, "Se6": {"Vzz_1e21_V_per_m2": 8.45, "asymmetry": 0.68}}}, "ground_state": {"method": "r²SCAN+rVV10", "program": "dft", "energy_above_hull_meV_per_atom": 44, "magnetic_order": "ferromagnetic", "kind_of_order_is_decided_in_this_method": false}, "notes_on_the_results": {"notes": ["By Löwdin's projections, Co's d orbitals hold 7.89 electrons, and dxy + dx²−y² − (dxz + dyz)/2 − dz² is −0.20, with z along the axis of Vzz. These counts move charge from anions to cations, so they compare only between sites with like neighbours, and to about 0.03 electron. A positive imbalance makes Vzz more positive, but uneven p orbitals, which aren't counted, often outweigh it.", "At Ru, Ta1, Ta2, Se1, Se2, Se3, Se4, Se5 and Se6, a coarser mesh of k-points may change the gradient by up to a quarter, or by 0.04 × 10²¹ V/m² where it is small.", "Where the asymmetry is near 1, Vzz's sign and axis say little.", "The remaining notes are on the crystal's structure and ground state.", "The magnetic order is undecided, since the lowest states are too close to rank with confidence."]}, "run_times": {"this_property": ["r²SCAN+rVV10 single point with electric field gradients, 2 runs (19 atoms, spin-polarised): 60 s (216 k-points) and 7.5 min (480 k-points) on 16 vCPUs.", "r²SCAN+rVV10 single point (19 atoms, 320 k-points, spin-polarised): 6.3 min on 16 vCPUs (Intel Xeon).", "Together these used 4.0 vCPU-hours."]}}